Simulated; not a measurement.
{"formula": "RbNa5Be8O11", "space_group": "P-1", "property": "phonon spectrum", "method": {"name": "harmonic phonons by finite displacements in r²SCAN", "program": "The DFT code for the forces and phonopy 4.13 for the interpolation, with our own scripts for the force constants and sums", "known_error": "In our tests of r²SCAN on insulators without moments, the highest optical frequency at Γ, without any longitudinal shift, was typically 1.3% from the measured one (91 crystals) and the entropy at 298 K 1.2% (62), with nine in ten within about 6 and 4%, but one soft polar mode was 30% too low."}, "notes": ["The force constants are from frozen waves at 8 distinct wavevectors, on a superlattice that is at least 12 Å across.", "The LO–TO splitting is from Born charges and ε∞ found by perturbation theory with r²SCAN.", "The optical frequencies at Γ are without the shift of the longitudinal modes.", "The sums over the modes are given whether or not the crystal survives to each temperature, and leave out anharmonicity and thermal expansion.", "An instability between the calculated wavevectors could be missed, as could a weak one to a uniform strain.", "The Debye temperature is that of a Debye spectrum with the same mean frequency, and can lie far from the usual one, which rests on the sound waves.", "The dispersion's lines are in the reciprocal axes of the conventional cell, and run from Γ up to the wave that doubles the primitive cell. A point with * is interpolated, which is least sure for the lowest branches, and can make a real mode imaginary. At ζ = 0 the longitudinal modes have their shift for that direction. Only the lowest and the highest modes are listed, and … stands for the rest.", "Wavevectors q are in the reciprocal axes of the conventional cell.", "The remaining notes are on the crystal's structure and ground state.", "The gap in r²SCAN is typically 20 to 30% too narrow, by our tests."], "structure": {"cell": {"a": 6.422, "b": 9.436, "c": 10.577, "alpha": 64.39, "beta": 89.39, "gamma": 70.19}, "sites": [["Rb", "2i", 0.2474, 0.265, 0.438], ["Na", "2i", 0.0899, 0.8636, 0.644], ["Na", "2i", 0.1283, 0.3601, 0.1278], ["Na", "2i", 0.2467, 0.0551, 0.0178], ["Na", "2i", 0.2512, 0.5552, 0.5273], ["Na", "2i", 0.262, 0.7663, 0.9619], ["Be", "2i", 0.0393, 0.1569, 0.7159], ["Be", "2i", 0.095, 0.6556, 0.2014], ["Be", "2i", 0.2155, 0.3914, 0.8532], ["Be", "2i", 0.2759, 0.8876, 0.3496], ["Be", "2i", 0.3331, 0.2182, 0.7409], ["Be", "2i", 0.3865, 0.7146, 0.2276], ["Be", "2i", 0.4455, 0.5882, 0.7746], ["Be", "2i", 0.4942, 0.9073, 0.7544], ["O", "2i", 0.0168, 0.3524, 0.9276], ["O", "2i", 0.0689, 0.8556, 0.4135], ["O", "2i", 0.0705, 0.3473, 0.678], ["O", "2i", 0.1249, 0.8419, 0.1644], ["O", "2i", 0.2132, 0.5732, 0.7811], ["O", "2i", 0.2875, 0.065, 0.2884], ["O", "2i", 0.304, 0.0403, 0.78], ["O", "2i", 0.3621, 0.5392, 0.2558], ["O", "2i", 0.4341, 0.2353, 0.8762], ["O", "2i", 0.4687, 0.7415, 0.7812], ["O", "2i", 0.4842, 0.7315, 0.3614]], "relaxed_in": "r²SCAN", "starting_structure": "a measured one from the Crystallography Open Database"}, "values": {"has_imaginary_modes": false, "highest_frequency_cm-1": 1133, "optical_frequencies_at_gamma_cm-1": [55, 56, 66, 72, 77, 87, 90, 96, 100, 101, 104, 109, 111, 120, 125, 125, 126, 132, 139, 140, 145, 149, 154, 155, 159, 161, 166, 170, 173, 179, 186, 191, 191, 194, 197, 212, 213, 215, 220, 222, 225, 235, 238, 243, 249, 251, 260, 260, 264, 272, 276, 278, 278, 282, 292, 301, 309, 332, 337, 338, 340, 354, 355, 363, 365, 374, 375, 382, 389, 401, 405, 414, 417, 424, 424, 426, 433, 474, 475, 493, 493, 497, 500, 520, 520, 524, 529, 557, 561, 572, 572, 579, 580, 583, 589, 590, 592, 595, 597, 605, 609, 615, 622, 632, 636, 648, 650, 655, 657, 682, 682, 692, 693, 694, 694, 744, 749, 776, 777, 783, 785, 838, 840, 858, 872, 878, 880, 895, 907, 919, 926, 948, 958, 972, 972, 996, 999, 1004, 1005, 1010, 1016, 1025, 1028, 1053, 1060, 1078, 1083], "highest_longitudinal_frequency_at_gamma_cm-1": 1133, "frequencies_at_zone_boundary_cm-1": {"q = (0, 0, 1/2)": [39, 43, 48, 52, 60, 73, 77, 80, 86, 90, 95, 98, 100, 104, 108, 110, 115, 121, 124, 128, 132, 134, 142, 142, 144, 155, 156, 157, 167, 168, 170, 172, 180, 182, 190, 192, 197, 200, 208, 215, 216, 221, 226, 230, 234, 244, 244, 246, 256, 260, 266, 266, 275, 276, 279, 284, 292, 305, 307, 309, 334, 334, 340, 341, 353, 356, 364, 365, 372, 378, 384, 386, 401, 404, 415, 416, 424, 426, 430, 430, 473, 476, 493, 493, 497, 500, 519, 520, 526, 529, 558, 560, 572, 574, 577, 582, 585, 589, 590, 594, 597, 605, 606, 609, 617, 619, 635, 637, 651, 651, 653, 655, 682, 682, 692, 693, 694, 694, 746, 747, 775, 777, 783, 784, 849, 850, 872, 874, 880, 881, 898, 905, 921, 926, 952, 954, 971, 974, 999, 1004, 1007, 1007, 1018, 1019, 1029, 1030, 1057, 1057, 1083, 1084], "q = (1/2, 1/2, 0)": [52, 55, 67, 68, 78, 81, 87, 91, 96, 100, 103, 106, 110, 115, 116, 121, 124, 127, 135, 136, 140, 142, 144, 147, 153, 156, 160, 162, 167, 168, 173, 183, 184, 185, 187, 192, 194, 200, 211, 216, 225, 228, 230, 233, 236, 236, 245, 249, 252, 253, 258, 264, 267, 268, 275, 283, 289, 290, 298, 299, 308, 311, 323, 331, 333, 334, 358, 359, 366, 368, 384, 385, 404, 406, 429, 432, 439, 442, 445, 446, 460, 463, 467, 468, 506, 507, 518, 519, 531, 534, 554, 557, 562, 565, 573, 575, 578, 580, 586, 592, 594, 597, 603, 603, 608, 618, 637, 639, 642, 643, 686, 686, 695, 696, 700, 701, 725, 727, 734, 736, 778, 778, 812, 816, 838, 841, 851, 853, 894, 898, 905, 906, 926, 928, 958, 961, 982, 982, 996, 999, 1006, 1007, 1025, 1026, 1029, 1035, 1050, 1062, 1098, 1107], "q = (1/2, 0, 1/2)": [52, 55, 64, 64, 79, 83, 86, 94, 99, 103, 103, 106, 112, 113, 117, 121, 122, 127, 136, 136, 141, 144, 146, 153, 157, 158, 160, 162, 165, 168, 171, 174, 184, 185, 191, 193, 197, 201, 206, 213, 213, 214, 234, 234, 236, 238, 241, 246, 251, 257, 258, 260, 267, 269, 274, 279, 290, 291, 298, 304, 313, 325, 329, 330, 338, 339, 356, 360, 372, 376, 388, 390, 400, 402, 412, 414, 436, 437, 459, 460, 464, 465, 474, 474, 491, 492, 513, 514, 533, 534, 543, 548, 563, 564, 573, 576, 582, 582, 590, 591, 594, 597, 602, 608, 617, 618, 637, 639, 653, 654, 675, 676, 697, 698, 699, 700, 724, 727, 748, 748, 772, 772, 816, 821, 829, 831, 857, 862, 879, 880, 914, 915, 929, 937, 962, 968, 972, 974, 991, 994, 1003, 1006, 1016, 1026, 1036, 1039, 1065, 1071, 1089, 1091], "q = (0, 1/2, 1/2)": [52, 55, 61, 63, 70, 74, 77, 82, 89, 90, 104, 109, 110, 113, 114, 119, 123, 124, 125, 134, 136, 138, 144, 145, 145, 149, 155, 160, 165, 167, 172, 175, 182, 185, 192, 197, 197, 199, 206, 207, 211, 212, 225, 228, 233, 239, 240, 244, 251, 254, 258, 260, 264, 276, 283, 285, 296, 297, 299, 303, 321, 327, 332, 336, 342, 344, 348, 351, 386, 389, 391, 394, 400, 405, 420, 422, 424, 424, 460, 464, 475, 475, 475, 480, 495, 497, 504, 506, 526, 528, 557, 560, 572, 572, 576, 584, 585, 585, 589, 592, 599, 607, 607, 613, 627, 631, 641, 641, 646, 659, 677, 678, 681, 682, 692, 692, 694, 694, 736, 737, 749, 752, 788, 789, 841, 849, 874, 880, 885, 894, 905, 921, 928, 934, 952, 959, 985, 989, 994, 998, 1011, 1011, 1019, 1022, 1025, 1035, 1054, 1061, 1076, 1110], "q = (1/2, 0, 0)": [52, 55, 63, 67, 79, 83, 89, 90, 94, 96, 103, 105, 111, 115, 119, 122, 126, 133, 135, 136, 137, 145, 145, 153, 154, 154, 159, 170, 170, 170, 171, 181, 182, 183, 190, 190, 197, 200, 200, 213, 216, 220, 225, 232, 234, 235, 239, 248, 252, 256, 256, 261, 269, 270, 271, 284, 290, 297, 297, 303, 313, 324, 328, 331, 338, 339, 356, 359, 374, 374, 389, 390, 399, 400, 410, 418, 433, 441, 458, 460, 464, 465, 472, 476, 491, 492, 513, 514, 532, 534, 541, 548, 562, 563, 573, 577, 580, 586, 589, 593, 593, 595, 604, 605, 616, 624, 632, 642, 652, 655, 675, 676, 698, 698, 700, 700, 726, 726, 748, 749, 771, 773, 817, 817, 823, 836, 858, 865, 874, 886, 906, 917, 932, 942, 960, 966, 970, 973, 986, 997, 1003, 1010, 1024, 1030, 1035, 1040, 1047, 1079, 1087, 1093], "q = (1/2, 1/2, 1/2)": [55, 56, 65, 66, 80, 83, 85, 90, 93, 101, 103, 112, 112, 114, 115, 123, 126, 130, 132, 137, 138, 145, 145, 151, 152, 157, 158, 162, 162, 170, 175, 177, 180, 180, 186, 193, 199, 205, 210, 215, 224, 227, 227, 234, 236, 240, 240, 247, 251, 252, 258, 265, 270, 272, 280, 280, 287, 291, 299, 301, 307, 310, 322, 330, 333, 335, 358, 359, 367, 367, 384, 386, 404, 405, 427, 434, 441, 441, 445, 446, 462, 462, 467, 467, 506, 507, 517, 519, 533, 533, 555, 556, 561, 566, 574, 574, 581, 581, 588, 593, 595, 596, 600, 604, 610, 614, 636, 638, 643, 644, 686, 686, 695, 696, 700, 701, 726, 728, 733, 736, 776, 780, 810, 821, 832, 835, 852, 865, 887, 901, 903, 913, 920, 932, 959, 964, 978, 987, 996, 998, 1005, 1006, 1022, 1024, 1029, 1044, 1058, 1059, 1092, 1092], "q = (0, 1/2, 0)": [56, 57, 60, 60, 72, 75, 78, 85, 95, 96, 99, 101, 106, 112, 114, 114, 123, 128, 129, 132, 133, 137, 139, 141, 151, 154, 158, 161, 165, 168, 174, 176, 180, 182, 190, 193, 196, 199, 202, 206, 210, 218, 222, 225, 232, 236, 236, 248, 251, 254, 260, 264, 268, 275, 281, 287, 296, 298, 299, 303, 321, 327, 333, 335, 342, 345, 348, 353, 386, 387, 389, 393, 401, 406, 420, 420, 425, 425, 460, 463, 474, 476, 477, 478, 494, 497, 504, 504, 526, 527, 558, 559, 570, 575, 577, 582, 583, 586, 589, 593, 595, 595, 611, 618, 626, 631, 640, 643, 651, 653, 677, 679, 681, 683, 692, 693, 694, 695, 736, 738, 750, 752, 787, 789, 857, 859, 872, 878, 885, 893, 898, 905, 924, 931, 949, 955, 987, 991, 993, 994, 1010, 1011, 1018, 1026, 1028, 1030, 1056, 1056, 1100, 1100]}, "dispersion_cm-1": {"(ζ, 0, 0)": {"ζ = 0": [0, 0, 0, 55, 56, 67, 72, 77, 87, 95, 96, 101, 104, 104, 109, 111, 121, "…", 1053, 1060, 1078, 1083, 1094], "ζ = 1/4*": [40, 52, 56, 59, 68, 79, 83, 89, 94, 98, 102, 106, 109, 113, 118, "…", 1043, 1051, 1081, 1087, 1092], "ζ = 1/2": [52, 55, 63, 67, 79, 83, 89, 90, 94, 96, 103, 105, 111, 115, 119, "…", 1040, 1047, 1079, 1087, 1093]}, "(0, ζ, 0)": {"ζ = 0": [0, 0, 0, 55, 56, 71, 72, 77, 87, 90, 96, 101, 104, 105, 111, 111, 120, "…", 1053, 1056, 1060, 1083, 1115], "ζ = 1/4*": [34, 44, 55, 58, 69, 71, 78, 85, 90, 93, 96, 99, 107, 108, 113, "…", 1041, 1057, 1058, 1089, 1111], "ζ = 1/2": [56, 57, 60, 60, 72, 75, 78, 85, 95, 96, 99, 101, 106, 112, 114, "…", 1030, 1056, 1056, 1100, 1100]}, "(0, 0, ζ)": {"ζ = 0": [0, 0, 0, 55, 56, 68, 72, 77, 87, 91, 96, 101, 104, 105, 111, 112, 123, "…", 1037, 1053, 1060, 1079, 1083], "ζ = 1/4*": [24, 26, 50, 53, 56, 64, 74, 77, 85, 92, 94, 96, 102, 107, 110, "…", 1034, 1054, 1059, 1081, 1083], "ζ = 1/2": [39, 43, 48, 52, 60, 73, 77, 80, 86, 90, 95, 98, 100, 104, 108, "…", 1030, 1057, 1057, 1083, 1084]}}, "density_of_states": {"bin_width_cm-1": 100, "percent_of_modes": [7, 18, 14, 9, 9, 11, 10, 5, 5, 6, 7, 0]}, "mean_frequency_cm-1": 470, "mean_frequency_by_element_cm-1": {"Rb": 103, "Na": 181, "Be": 700, "O": 467}, "debye_temperature_of_the_mean_frequency_K": 901, "widest_gap_cm-1": 0, "zero_point_energy_meV_per_atom": 87.3, "vibrational_free_energy_meV_per_atom": {"50 K": 87, "100 K": 86, "200 K": 78, "298 K": 64, "600 K": -11, "1000 K": -162}, "vibrational_entropy_J_per_K_mol_atoms": {"50 K": 1.2, "100 K": 4.3, "200 K": 10.8, "298 K": 16.6, "600 K": 30.2, "1000 K": 41.9}, "isochoric_heat_capacity_J_per_K_mol_atoms": {"50 K": 2.6, "100 K": 6.6, "200 K": 12.5, "298 K": 16.5, "600 K": 21.8, "1000 K": 23.7}, "isochoric_specific_heat_at_298_K_J_per_g_K": 0.918, "mean_on_site_force_constant_N_per_m": {"Rb": 67, "Na": 54, "Be": 298, "O": 264}, "rms_displacement_along_one_axis_at_298_K_Å": {"Rb": 0.117, "Na": 0.138, "Be": 0.087, "O": 0.094}, "rms_displacement_along_one_axis_at_0_K_Å": {"Rb": 0.048, "Na": 0.071, "Be": 0.061, "O": 0.058}, "rms_displacement_by_axis_at_298_K_Å": {"Rb": {"a": 0.108, "b": 0.122, "c": 0.093}, "Na": {"a": 0.138, "b": 0.141, "c": 0.148}, "Be": {"a": 0.078, "b": 0.079, "c": 0.099}, "O": {"a": 0.08, "b": 0.082, "c": 0.115}}}, "ground_state": {"method": "r²SCAN", "program": "dft", "energy_above_hull_meV_per_atom": 0, "magnetic_order": "none"}, "notes_on_the_results": {"notes": ["The zone's boundary is listed only where a wave doubles the cell. The softest mode there has 52% of its kinetic energy on Rb, 22% on O and 18% on Na.", "The spectrum has no gap wider than 6 cm⁻¹."]}, "run_times": {"this_property": ["r²SCAN single point, 676 runs: from 16 s (50 atoms, 32 k-points) to 89 s (100 atoms, 16 k-points) on 16 vCPUs (Intel Xeon), summing to 8.4 h.", "r²SCAN DFPT permittivity and Born charges with their ground state (50 atoms, 24 k-points, further k-points of its own for the field's response): 51 s on 16 vCPUs (Intel Xeon).", "phonopy, phonon spectrum and thermal properties from given force constants (50 atoms): 25 s on 4 vCPUs (AMD EPYC).", "phonopy, phonon density of states from given force constants (50 atoms): 8 s on 4 vCPUs (AMD EPYC).", "phonopy, phonon dispersion from given force constants (50 atoms): 2 s on 4 vCPUs (AMD EPYC).", "Together these used 134 vCPU-hours."]}}